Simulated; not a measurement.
{"material": "amorphous Mg₀.₆Hf₀.₄O₁.₄ on monolayer MoS₂", "family": "amorphous insulators on monolayer channels", "design": {"channel": "MoS2", "host": "Mg", "guest": "Hf", "share": 0.4, "nitrogen": 0}, "what": "one periodic stack of amorphous Mg₀.₆Hf₀.₄O₁.₄ and monolayer MoS₂, with two interfaces", "formula": "Hf21Mg31Mo12H8O77S24", "method": "A stack is periodic, with one perfect trigonal prismatic sheet of 12 formula units between the two faces of a film of the insulator. The film was melted and quenched alone by the learned potential PET-MAD, with every mass set to 25 u, and four hydrogens on each face, which extra anions balance (two H₂O in an oxide). Restraints kept it within 21 Å, the anions apart, and each hydrogen on an anion near its face. That potential, with D3's dispersion, laid the sheet on the film and set the stack's height. Then r²SCAN+rVV10 relaxed its atoms for up to about eight steps at Γ, and r²SCAN at one other k-point lined up the sheet and the film's middle by the potentials at their atoms. The insulator's edges are medians over 6 cells of the glass alone, which PET-MAD quenched and r²SCAN relaxed. They are from PBE0 with 1/ε∞ of exact exchange, in one snapshot of PET-MAD's zero-point and 300 K vibrations. The sheet is cut from the 2H crystal, as r²SCAN+rVV10 relaxes that. Its edges are the free sheet's in HSE06, each moved as spin–orbit coupling moves r²SCAN's. The code is our DFT code, but for the crystal, the spin–orbit shifts and the glass's ε∞, which are VASP's.", "check_against_measurements": {"summary": "This method failed its check, against 20 barriers for holes by photoemission on MoS₂ and WS₂ of one or more layers. A change of insulator was 1.31 eV off (root mean square), where 0.5 was allowed and predicting no change gives 1.28. The values were 1.0 eV off, and the worst, one each of TiO₂ and ZnO, 2.5 eV. Three changes of channel on silica were 0.95 eV off, against 0.57. Six conduction edges by internal photoemission were from 0.4 eV too low to 1.4 eV too high. These figures are from before hydrogen was tethered to the anions in the melt. The channel's gap, which the barrier for electrons subtracts, is unchecked, as are the density, the permittivity and the bonds.", "properties": {}}, "caveats": ["The barriers rest on the dipoles of the film's faces, which the potential and the assumed amount of hydrogen set, and the standard errors leave that out. The potential feels no long-range field, and nothing keeps a film unpolarised. So a stack's barriers are for the film's middle, between faces whose own can differ by 2 eV. An insulator that is grown on a sheet may meet it quite differently, and its screening of the sheet's gap isn't included.", "A stack has a gap if r²SCAN gives it over 0.3 eV at its one k-point. The others are averaged in, and the mean is unsound if they are the majority.", "By our own rule, a cell is partly crystallised if its cations' strongest Bragg peak is over half a perfect crystal's. Glassy ones have 0.15 to 0.4 of it, and some lie between.", "The hybrid's gaps of these glasses can miss those of real films by about 2 eV either way. Silica's is 9.9 eV against a measured 8.9 (Afanas'ev and Stesmans, 2000).", "The quick quench leaves defects in some films, such as molecules of water, or silicon with under four anions."], "this_stack": {"electron_barrier_ev": 2.994, "hole_barrier_ev": 1.126, "r2scan_gap_at_one_k_point_ev": 1.92}, "mean_of_all_stacks": {"electron_barrier_ev": 3.024, "hole_barrier_ev": 1.099, "percent_with_a_gap": 100.0}, "partly_crystallised": false, "strongest_bragg_peak_of_the_cations": 0.332, "closest_pair_across_without_hydrogen": {"atoms": "S–O", "angstrom": 3.05}, "hydrogens_on_no_anion": 0, "oxygens_with_two_or_more_hydrogens": 1, "quench_ps": 14.7, "structure_from_learned_potential": {"lattice_angstrom": [[11.0, 0.0, 0.0], [-5.5, 9.526, 0.0], [0.0, 0.0, 25.896]], "sites_fractional": [["Mo", 0.1682, 0.6478, 0.0606], ["S", 0.8354, 0.3139, 0.0011], ["S", 0.8344, 0.3147, 0.121], ["Mo", 0.335, 0.9804, 0.0606], ["S", 0.0009, 0.6475, 0.0007], ["S", 0.0015, 0.6469, 0.1208], ["Mo", 0.1689, 0.1466, 0.0622], ["S", 0.8343, 0.8132, 0.0016], ["S", 0.8342, 0.8113, 0.1215], ["Mo", 0.335, 0.4811, 0.0612], ["S", 0.0009, 0.144, 0.0036], ["S", 0.0022, 0.1485, 0.122], ["Mo", 0.5005, 0.8132, 0.0608], ["S", 0.1683, 0.4803, 0.0013], ["S", 0.1686, 0.4822, 0.1211], ["Mo", 0.5018, 0.3137, 0.0608], ["S", 0.1674, 0.9809, 0.0013], ["S", 0.1688, 0.9793, 0.1214], ["Mo", 0.6673, 0.6463, 0.0612], ["S", 0.3338, 0.3134, 0.0014], ["S", 0.3364, 0.3153, 0.1213], ["Mo", 0.834, 0.9787, 0.0622], ["S", 0.5013, 0.6468, 0.0011], ["S", 0.501, 0.6477, 0.1211], ["Mo", 0.6678, 0.1477, 0.0609], ["S", 0.3349, 0.814, 0.0005], ["S", 0.3343, 0.8141, 0.1206], ["Mo", 0.8345, 0.4806, 0.0608], ["S", 0.5021, 0.1476, 0.0005], ["S", 0.5011, 0.1474, 0.1206], ["Mo", 0.0014, 0.8132, 0.0612], ["S", 0.6678, 0.4806, 0.0008], ["S", 0.668, 0.48, 0.1209], ["Mo", 0.0014, 0.3141, 0.0615], ["S", 0.6694, 0.9807, 0.0014], ["S", 0.6659, 0.9804, 0.1211], ["Mg", 0.0527, 0.0715, 0.7798], ["O", 0.4223, 0.2375, 0.6857], ["O", 0.4187, 0.2408, 0.5783], ["Hf", 0.7169, 0.9974, 0.5441], ["O", 0.4541, 0.8102, 0.6942], ["Mg", 0.9621, 0.8123, 0.8625], ["O", 0.7601, 0.6445, 0.4267], ["O", 0.0102, 0.1611, 0.3206], ["Mg", 0.4634, 0.2712, 0.7649], ["O", 0.972, 0.6426, 0.5211], ["Mg", 0.5335, 0.3356, 0.5171], ["O", 0.8491, 0.8505, 0.3314], ["O", 0.3966, 0.9859, 0.6316], ["Hf", 0.9421, 0.9963, 0.6422], ["Hf", 0.9609, 0.7672, 0.741], ["O", 0.666, 0.4218, 0.7606], ["O", 0.6095, 0.9899, 0.412], ["O", 0.5708, 0.7184, 0.3717], ["O", 0.633, 0.7581, 0.808], ["Mg", 0.18, 0.5883, 0.8067], ["O", 0.4502, 0.4301, 0.7984], ["Mg", 0.1446, 0.8264, 0.4886], ["O", 0.3089, 0.7557, 0.3284], ["Mg", 0.206, 0.1181, 0.5588], ["O", 0.0525, 0.4131, 0.357], ["Mg", 0.1339, 0.5686, 0.4134], ["Mg", 0.4254, 0.9128, 0.5678], ["Hf", 0.5526, 0.6515, 0.5467], ["Hf", 0.2895, 0.411, 0.7549], ["O", 0.1566, 0.8461, 0.8784], ["O", 0.635, 0.1664, 0.6965], ["Hf", 0.2726, 0.4337, 0.4798], ["O", 0.9993, 0.5, 0.842], ["O", 0.7459, 0.1169, 0.876], ["Hf", 0.2643, 0.9227, 0.8065], ["O", 0.9563, 0.5732, 0.3986], ["Hf", 0.8678, 0.4013, 0.3455], ["Hf", 0.7345, 0.9145, 0.3753], ["O", 0.4667, 0.1835, 0.4627], ["O", 0.7358, 0.8343, 0.5227], ["O", 0.5462, 0.8248, 0.5898], ["O", 0.8494, 0.9924, 0.2267], ["O", 0.5084, 0.5582, 0.6218], ["Mg", 0.8524, 0.1326, 0.2787], ["O", 0.7883, 0.025, 0.6779], ["Mg", 0.8463, 0.4881, 0.7998], ["O", 0.9638, 0.4075, 0.5795], ["O", 0.4713, 0.4607, 0.4931], ["Mg", 0.221, 0.0758, 0.6966], ["Mg", 0.8831, 0.6931, 0.3587], ["Hf", 0.649, 0.1687, 0.461], ["O", 0.4781, 0.6786, 0.4753], ["Hf", 0.3708, 0.1978, 0.3963], ["Hf", 0.3814, 0.6141, 0.6614], ["Hf", 0.0474, 0.0051, 0.3514], ["Hf", 0.5344, 0.1976, 0.6344], ["O", 0.9036, 0.1112, 0.5849], ["O", 0.6604, 0.1169, 0.5969], ["O", 0.426, 0.0716, 0.3559], ["O", 0.8141, 0.1575, 0.4932], ["O", 0.6302, 0.9947, 0.7823], ["O", 0.11, 0.4733, 0.486], ["O", 0.2024, 0.8883, 0.7274], ["O", 0.8862, 0.9331, 0.878], ["O", 0.0015, 0.9632, 0.7125], ["Hf", 0.7845, 0.1442, 0.7379], ["Hf", 0.183, 0.3303, 0.3527], ["O", 0.2039, 0.6407, 0.6368], ["O", 0.7679, 0.6789, 0.7093], ["Mg", 0.4481, 0.834, 0.454], ["O", 0.0786, 0.8406, 0.3329], ["Mg", 0.3899, 0.6445, 0.3386], ["O", 0.25, 0.7821, 0.4319], ["O", 0.4931, 0.4037, 0.3839], ["Hf", 0.1503, 0.588, 0.5573], ["Mg", 0.0745, 0.5093, 0.6924], ["Mg", 0.2894, 0.8257, 0.6773], ["O", 0.8177, 0.5377, 0.3095], ["O", 0.5411, 0.9852, 0.507], ["O", 0.4321, 0.1099, 0.8107], ["O", 0.2184, 0.2658, 0.4245], ["O", 0.3187, 0.4693, 0.2986], ["O", 0.9169, 0.1277, 0.792], ["Mg", 0.6131, 0.1291, 0.8266], ["O", 0.02, 0.2491, 0.9066], ["O", 0.2362, 0.5704, 0.7364], ["O", 0.1536, 0.1145, 0.6304], ["O", 0.9296, 0.0098, 0.4127], ["Mg", 0.4918, 0.7916, 0.7682], ["Mg", 0.3534, 0.3298, 0.6337], ["O", 0.2345, 0.2038, 0.7545], ["O", 0.9634, 0.5859, 0.7282], ["Mg", 0.8441, 0.5406, 0.4606], ["O", 0.2959, 0.5184, 0.4034], ["Mg", 0.854, 0.2406, 0.6249], ["O", 0.2547, 0.7858, 0.5373], ["O", 0.693, 0.9885, 0.3153], ["Hf", 0.9622, 0.3011, 0.8417], ["O", 0.8742, 0.8108, 0.6152], ["Mg", 0.712, 0.61, 0.6355], ["O", 0.7201, 0.2708, 0.3935], ["O", 0.0785, 0.95, 0.5181], ["O", 0.2558, 0.4038, 0.6739], ["O", 0.1578, 0.3927, 0.8127], ["Mg", 0.7478, 0.9502, 0.834], ["O", 0.7794, 0.2554, 0.2925], ["O", 0.9117, 0.3244, 0.6934], ["O", 0.7119, 0.4115, 0.632], ["O", 0.8453, 0.6707, 0.8081], ["Mg", 0.7727, 0.4015, 0.7032], ["O", 0.2445, 0.1819, 0.3335], ["O", 0.3103, 0.5435, 0.5563], ["Mg", 0.9895, 0.277, 0.5293], ["O", 0.7214, 0.362, 0.5008], ["Hf", 0.5606, 0.5776, 0.4227], ["O", 0.7012, 0.5868, 0.5546], ["Mg", 0.8201, 0.4743, 0.5635], ["Mg", 0.0817, 0.0805, 0.4638], ["O", 0.4797, 0.596, 0.726], ["O", 0.0708, 0.9131, 0.8021], ["Mg", 0.8865, 0.7791, 0.54], ["O", 0.1528, 0.246, 0.5187], ["O", 0.182, 0.0053, 0.4136], ["O", 0.7907, 0.282, 0.7958], ["Mg", 0.5915, 0.9649, 0.654], ["Hf", 0.6334, 0.5978, 0.7729], ["Hf", 0.2578, 0.8751, 0.3634], ["Mg", 0.617, 0.1034, 0.3419], ["O", 0.3265, 0.785, 0.8093], ["H", 0.3729, 0.4375, 0.2799], ["H", 0.7935, 0.964, 0.1955], ["H", 0.7671, 0.5143, 0.2777], ["H", 0.8164, 0.9093, 0.2482], ["H", 0.937, 0.0154, 0.8993], ["H", 0.1908, 0.8112, 0.9055], ["H", 0.7474, 0.1085, 0.913], ["H", 0.1177, 0.2972, 0.9156]]}, "structure_after_r2scan": {"lattice_angstrom": [[11.0, 0.0, 0.0], [-5.5, 9.526, 0.0], [0.0, 0.0, 25.896]], "sites_fractional": [["Mo", 0.1951, 0.6029, 0.0669], ["S", 0.8611, 0.2699, 0.0071], ["S", 0.8622, 0.2694, 0.1276], ["Mo", 0.362, 0.9362, 0.0672], ["S", 0.0282, 0.6028, 0.0068], ["S", 0.029, 0.6031, 0.1275], ["Mo", 0.1954, 0.1029, 0.0673], ["S", 0.8626, 0.7695, 0.0065], ["S", 0.862, 0.7698, 0.1272], ["Mo", 0.3619, 0.4363, 0.067], ["S", 0.0293, 0.1027, 0.0067], ["S", 0.0286, 0.1031, 0.1272], ["Mo", 0.528, 0.7692, 0.0667], ["S", 0.1953, 0.4362, 0.0066], ["S", 0.1949, 0.436, 0.1272], ["Mo", 0.5286, 0.2698, 0.0672], ["S", 0.1955, 0.9364, 0.007], ["S", 0.1954, 0.9362, 0.1276], ["Mo", 0.6953, 0.6031, 0.0669], ["S", 0.3618, 0.2694, 0.0068], ["S", 0.3619, 0.27, 0.1275], ["Mo", 0.8624, 0.9364, 0.0667], ["S", 0.5285, 0.6027, 0.0065], ["S", 0.5285, 0.6031, 0.1272], ["Mo", 0.6951, 0.1034, 0.0672], ["S", 0.3614, 0.7697, 0.0065], ["S", 0.3618, 0.7692, 0.1273], ["Mo", 0.8618, 0.4363, 0.0674], ["S", 0.5285, 0.1032, 0.0068], ["S", 0.5284, 0.1031, 0.1275], ["Mo", 0.0288, 0.7696, 0.0672], ["S", 0.6954, 0.4361, 0.0068], ["S", 0.6951, 0.4368, 0.1275], ["Mo", 0.0283, 0.2693, 0.0668], ["S", 0.6953, 0.9368, 0.0066], ["S", 0.6946, 0.9356, 0.1268], ["Mg", 0.046, 0.0907, 0.7756], ["O", 0.4171, 0.2548, 0.6833], ["O", 0.4152, 0.2575, 0.5757], ["Hf", 0.7102, 0.0143, 0.5439], ["O", 0.4463, 0.8265, 0.6928], ["Mg", 0.9499, 0.8298, 0.8599], ["O", 0.7446, 0.6472, 0.4205], ["O", 0.9992, 0.1693, 0.3251], ["Mg", 0.452, 0.2873, 0.7633], ["O", 0.9702, 0.6554, 0.5181], ["Mg", 0.5305, 0.3546, 0.5141], ["O", 0.8403, 0.8622, 0.3271], ["O", 0.3877, 0.0011, 0.6292], ["Hf", 0.935, 0.0064, 0.6394], ["Hf", 0.9503, 0.7816, 0.7389], ["O", 0.6564, 0.4355, 0.7607], ["O", 0.6018, 0.0013, 0.4102], ["O", 0.5596, 0.7229, 0.3637], ["O", 0.6206, 0.7715, 0.8068], ["Mg", 0.1649, 0.601, 0.804], ["O", 0.4385, 0.4471, 0.7963], ["Mg", 0.1431, 0.8456, 0.4814], ["O", 0.2979, 0.7648, 0.3195], ["Mg", 0.2041, 0.1287, 0.5578], ["O", 0.0568, 0.4292, 0.3546], ["Mg", 0.1271, 0.5762, 0.4126], ["Mg", 0.4148, 0.9242, 0.5658], ["Hf", 0.5543, 0.6699, 0.5428], ["Hf", 0.2805, 0.4294, 0.7515], ["O", 0.1405, 0.8553, 0.8762], ["O", 0.6282, 0.1805, 0.6955], ["Hf", 0.2581, 0.4326, 0.4793], ["O", 0.9887, 0.5121, 0.8436], ["O", 0.7322, 0.1315, 0.8753], ["Hf", 0.2523, 0.9376, 0.8044], ["O", 0.9503, 0.5825, 0.3958], ["Hf", 0.869, 0.4116, 0.3425], ["Hf", 0.7182, 0.9185, 0.374], ["O", 0.4627, 0.1985, 0.4604], ["O", 0.7436, 0.8559, 0.5303], ["O", 0.5345, 0.8368, 0.5886], ["O", 0.8594, 0.9801, 0.2377], ["O", 0.5039, 0.5738, 0.6182], ["Mg", 0.8476, 0.1346, 0.2785], ["O", 0.7812, 0.0358, 0.6769], ["Mg", 0.838, 0.5038, 0.7999], ["O", 0.9601, 0.4241, 0.5782], ["O", 0.4623, 0.4771, 0.4899], ["Mg", 0.2152, 0.0921, 0.694], ["Mg", 0.8715, 0.6986, 0.3541], ["Hf", 0.6453, 0.1827, 0.4586], ["O", 0.5109, 0.7201, 0.4704], ["Hf", 0.3601, 0.2003, 0.3949], ["Hf", 0.3808, 0.6348, 0.6576], ["Hf", 0.0365, 0.0111, 0.3531], ["Hf", 0.5289, 0.2134, 0.6324], ["O", 0.8976, 0.1277, 0.5844], ["O", 0.6559, 0.1334, 0.5964], ["O", 0.4185, 0.0795, 0.3533], ["O", 0.8087, 0.1698, 0.4914], ["O", 0.6203, 0.0092, 0.781], ["O", 0.0984, 0.478, 0.4837], ["O", 0.1944, 0.9041, 0.7258], ["O", 0.8653, 0.9391, 0.8814], ["O", 0.9934, 0.9783, 0.7102], ["Hf", 0.7771, 0.1559, 0.7362], ["Hf", 0.1801, 0.3376, 0.3523], ["O", 0.2009, 0.6591, 0.6321], ["O", 0.7578, 0.6915, 0.7076], ["Mg", 0.4409, 0.8491, 0.4544], ["O", 0.0683, 0.8487, 0.3315], ["Mg", 0.376, 0.6524, 0.3339], ["O", 0.2466, 0.7893, 0.4258], ["O", 0.4669, 0.406, 0.3803], ["Hf", 0.1444, 0.604, 0.5524], ["Mg", 0.0686, 0.5255, 0.6887], ["Mg", 0.2813, 0.8411, 0.6752], ["O", 0.8149, 0.5443, 0.3052], ["O", 0.5362, 0.0039, 0.5062], ["O", 0.42, 0.1239, 0.8086], ["O", 0.1999, 0.2643, 0.4239], ["O", 0.3131, 0.4747, 0.2962], ["O", 0.9053, 0.1368, 0.7923], ["Mg", 0.6036, 0.146, 0.8234], ["O", 0.0031, 0.2545, 0.9081], ["O", 0.2285, 0.5882, 0.7343], ["O", 0.1458, 0.1283, 0.6283], ["O", 0.9109, 0.0011, 0.4137], ["Mg", 0.48, 0.8075, 0.7673], ["Mg", 0.348, 0.3475, 0.631], ["O", 0.2267, 0.2227, 0.7503], ["O", 0.9579, 0.6017, 0.7278], ["Mg", 0.8368, 0.5544, 0.4573], ["O", 0.296, 0.5288, 0.4045], ["Mg", 0.8499, 0.2579, 0.6241], ["O", 0.2548, 0.799, 0.5285], ["O", 0.6825, 0.9968, 0.3138], ["Hf", 0.9522, 0.3131, 0.8413], ["O", 0.8814, 0.8188, 0.6165], ["Mg", 0.7066, 0.6209, 0.6335], ["O", 0.7191, 0.2814, 0.3903], ["O", 0.0762, 0.9611, 0.5178], ["O", 0.25, 0.4245, 0.6697], ["O", 0.1436, 0.4035, 0.8097], ["Mg", 0.7367, 0.9634, 0.833], ["O", 0.7829, 0.267, 0.289], ["O", 0.9066, 0.3383, 0.6929], ["O", 0.7083, 0.4253, 0.6308], ["O", 0.8361, 0.687, 0.8063], ["Mg", 0.7641, 0.4128, 0.7035], ["O", 0.2316, 0.1826, 0.3324], ["O", 0.3077, 0.5622, 0.5486], ["Mg", 0.9806, 0.2891, 0.529], ["O", 0.7176, 0.3758, 0.498], ["Hf", 0.5451, 0.5866, 0.4177], ["O", 0.6976, 0.5984, 0.5512], ["Mg", 0.815, 0.4869, 0.5609], ["Mg", 0.0646, 0.0837, 0.4643], ["O", 0.4729, 0.6097, 0.7223], ["O", 0.0609, 0.933, 0.8006], ["Mg", 0.8891, 0.792, 0.5407], ["O", 0.1419, 0.2522, 0.519], ["O", 0.1733, 0.0079, 0.4144], ["O", 0.7859, 0.2976, 0.794], ["Mg", 0.5846, 0.9805, 0.6529], ["Hf", 0.6231, 0.6128, 0.7711], ["Hf", 0.2506, 0.881, 0.3579], ["Mg", 0.6127, 0.1165, 0.3396], ["O", 0.3128, 0.7989, 0.8085], ["H", 0.3816, 0.4497, 0.2854], ["H", 0.7843, 0.9262, 0.2138], ["H", 0.7658, 0.5169, 0.273], ["H", 0.8435, 0.9165, 0.269], ["H", 0.9206, 0.0268, 0.8997], ["H", 0.1683, 0.8048, 0.8991], ["H", 0.737, 0.1235, 0.9121], ["H", 0.1011, 0.3042, 0.9172]]}, "definitions": "The barrier for holes is the channel's valence edge less the insulator's, and that for electrons is the insulator's conduction edge less the channel's. By our own rule, the glass's valence edge passes over one filled level for every 20 anions, which in oxides usually puts it 0.2 to 0.7 eV under the highest, and with nitrogen can put it further. Its conduction edge passes over up to as many empty levels that are spread over fewer than ten atoms.", "run_times": ["r²SCAN and HSE06 on the channel in our DFT code, 2 runs (3 to 12 atoms): 8 to 30 s each on 16 vCPUs (AMD EPYC, Intel Xeon).", "melt, quench and vibrations of the glass with PET-MAD, 6 runs (113 atoms): 3,678 to 3,972 s each on 4 vCPUs (AMD EPYC).", "r²SCAN relaxation of the glass in our DFT code, 6 runs (113 atoms): 161 to 482 s each on 16 vCPUs (AMD EPYC, Intel Xeon).", "levels of the glass in our DFT code, once with HSE06 and twice with dielectric-dependent PBE0, 6 runs (113 atoms): 420 to 601 s each on 16 vCPUs (AMD EPYC).", "melt and quench of the film with PET-MAD, 16 runs (137 atoms): 1,039 to 3,076 s each on 4 vCPUs (AMD EPYC, Intel Xeon).", "relaxation of the sheet on the film with PET-MAD and D3, 16 runs (173 atoms): 224 to 671 s each on 4 vCPUs (AMD EPYC, Intel Xeon).", "r²SCAN+rVV10 relaxation of the stack in our DFT code, 16 runs (173 atoms): 75 to 170 s each on 16 vCPUs (AMD EPYC, Intel Xeon)."]}